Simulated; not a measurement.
{"formula": "C10H20CdN10O10", "space_group": "P-1", "property": "orbital make-up of the electronic states", "method": {"name": "r²SCAN+rVV10, with Löwdin's projections of the states", "program": "our DFT code", "known_error": "In our tests on 61 crystals, our DFT code and VASP agreed within 0.05 eV on a centre and 1 point on a share nine times in ten, but another choice of orbitals often changes a share by 10 to 60% of itself, and typically moves a centre by 0.1 eV, or by 0.3 for an early metal's d and 0.7 for a metal's p."}, "notes": ["Our DFT code projects the states on free atoms' orbitals, made orthogonal by Löwdin's method, and our own script averages over energy, so counts and shares are approximate.", "A shell's centre is the mean energy of the middle 80% of its filled states, over all its element's atoms, and its marks are the means around their 10% and 90% points. Its count includes its share of the bonds, so a formally empty shell has one too.", "What a shell has below the lowest energy that is counted, as in the 2s bands of N, O and F, is left out, so its count can be short.", "In our tests against measurement (in arXiv:1505.05245 and arXiv:2007.11150), r²SCAN put the d states of Zn and Cd 1.6 to 3.2 eV too high.", "Energies are from the valence-band top, and states are counted down to −12 eV, or −17 for Cd 4d. A shell may have gaps between its marks, so its centre is a mean and needn't be a level. Weight in a distant band can pull a mark far out, and the centre too.", "The shares of the highest filled and the lowest empty state are means over any states that are degenerate with them. Those within 0.3 eV can differ, since a flatter band nearby can outweigh that state.", "The rest of the states lies in shells that aren't named, such as most elements' outer s, or in no orbital, as between the atoms. Most metals' empty p shells aren't projected on, so their neighbours' counts and shares take in part of that weight.", "The remaining notes are on the crystal's structure and ground state.", "In a crystal of molecules, the gap in r²SCAN+rVV10 was typically 35 to 45% narrower than by G₀W₀ in our tests."], "values": {"filled_shells": {"Cd 4d": {"electrons_per_atom": 10.0, "centre_eV": -5.91, "lower_mark_eV": -6.9, "upper_mark_eV": -3.5}, "C 2p": {"electrons_per_atom": 2.3, "centre_eV": -5.71, "lower_mark_eV": -9.6, "upper_mark_eV": -1.5}, "O 2p": {"electrons_per_atom": 4.9, "centre_eV": -3.73, "lower_mark_eV": -7.7, "upper_mark_eV": -1.2}, "N 2p": {"electrons_per_atom": 3.3, "centre_eV": -4.44, "lower_mark_eV": -9.6, "upper_mark_eV": -1.0}, "H 1s": {"electrons_per_atom": 0.5, "centre_eV": -6.37, "lower_mark_eV": -8.7, "upper_mark_eV": -3.4}}, "shares_within_0.3_eV_of_the_valence_band_top_percent": {"N 2p": 46, "C 2p": 30, "O 2p": 19, "H 1s": 3, "the rest": 1}, "shares_within_0.3_eV_of_the_conduction_band_bottom_percent": {"N 2p": 47, "C 2p": 33, "O 2p": 14, "H 1s": 1, "the rest": 4}, "shares_of_the_highest_filled_state_percent": {"N 2p": 48, "C 2p": 29, "O 2p": 19, "H 1s": 3, "the rest": 1}, "shares_of_the_lowest_empty_state_percent": {"N 2p": 49, "C 2p": 32, "O 2p": 14, "H 1s": 1, "the rest": 4}}, "structure": {"cell": {"a": 6.579, "b": 8.61, "c": 8.963, "alpha": 87.28, "beta": 66.52, "gamma": 88.93}, "sites": [["Cd", "1a", 0, 0, 0], ["C", "2i", 0.2324, 0.6383, 0.4889], ["C", "2i", 0.2448, 0.4798, 0.5208], ["C", "2i", 0.3172, 0.7032, 0.3265], ["C", "2i", 0.3406, 0.2097, 0.4357], ["C", "2i", 0.4101, 0.4318, 0.2415], ["O", "2i", 0.0351, 0.9994, 0.7367], ["O", "2i", 0.1028, 0.2582, 0.957], ["O", "2i", 0.3209, 0.8422, 0.2836], ["O", "2i", 0.3627, 0.949, 0.918], ["O", "2i", 0.4835, 0.3442, 0.1265], ["N", "2i", 0.0889, 0.5915, 0.7471], ["N", "2i", 0.1329, 0.7041, 0.6347], ["N", "2i", 0.1555, 0.4512, 0.6818], ["N", "2i", 0.3357, 0.3765, 0.3999], ["N", "2i", 0.4011, 0.5899, 0.2132], ["H", "2i", 0.0375, 0.3273, 0.0485], ["H", "2i", 0.0636, 0.894, 0.692], ["H", "2i", 0.0932, 0.9557, 0.2778], ["H", "2i", 0.1139, 0.3169, 0.8573], ["H", "2i", 0.2273, 0.1496, 0.3964], ["H", "2i", 0.2872, 0.1903, 0.5663], ["H", "2i", 0.4323, 0.8471, 0.8913], ["H", "2i", 0.4729, 0.0291, 0.8625], ["H", "2i", 0.459, 0.6239, 0.092], ["H", "2i", 0.5077, 0.165, 0.3732]], "relaxed_in": "r²SCAN+rVV10", "starting_structure": "a measured one from the Crystallography Open Database"}, "ground_state": {"method": "r²SCAN+rVV10", "program": "our DFT code", "energy_above_hull_meV_per_atom": 149, "magnetic_order": "none"}, "notes_on_the_results": {"notes": ["The remaining notes are on the crystal's structure and ground state.", "Its volume ends 5% smaller than in the measured structure from which it began. The calculation leaves out thermal and zero-point expansion."]}, "run_times": {"this_property": ["Our DFT code, r²SCAN+rVV10 single point with density of states (51 atoms, 36 k-points, 441-point k-mesh for the density of states): 1.8 min on 16 vCPUs (AMD EPYC)."]}}